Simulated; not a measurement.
{"material": "amorphous Ta₄₆Ti₃₁Pb₂₃ oxide", "nominal_atomic_percent": {"O": 66.67, "Pb": 7.67, "Ta": 15.33, "Ti": 10.33}, "how_its_cells_were_made": "The learned potential PET-MAD-S 1.6 cooled 6 melts of about 102 atoms (starting temperature 4000 to 4400 K) at 89 to 97 K/ps, with its pressure corrected to DFT's, to 45% of their starting temperature, and then to 300 K in a few ps. VASP, in r²SCAN+rVV10 without spin, then relaxed each glass's atoms and volume at 0 K. Springs kept the hot anions from pairing. So fast a quench leaves more disorder than a real glass has, and the composition may really crystallise or unmix.", "cells": 6, "density": {"method": "The volume that VASP's r²SCAN+rVV10 gave after the learned potential's quench.", "known_error": "It was 4% from the measured density (root mean square) in 45 oxide glasses and dense films.", "g_per_cm3": 6.83}, "thermal_conductivity": {"method": "Calculated by the harmonic theory of Allen and Feldman, in r²SCAN+rVV10 without spin, by our plane-wave PAW DFT code. That relaxed each cell's atoms again at its volume, to 0.003 eV/Å, and found its force constants by perturbation theory, at 500 eV and Γ. They were interpolated to 4×4×4 wavevectors, with the long-ranged forces of the Born charges. A mode's diffusivity sums its couplings to the others by the heat flux, and we gave that sum's delta function a Gaussian's standard deviation of 1 to 1.1 meV, which is four spacings of the lower half of the modes. The modes have Bose–Einstein statistics, and the structure is frozen at every temperature. Anharmonicity, the long free paths of sound waves, any electrons' heat and a film's interfaces are left out.", "known_error": "It usually reads low, and it failed its check on films. For about 55 bulk oxide glasses at room temperature, it gave a median 0.8 of the measured value, and 0.65 to 1.1 for eight in ten. About a quarter of those were measured as diffusivities, which we multiplied by our own heat capacities. For 19 oxide and nitride films the median was 0.8 too, but that range was 0.5 to 1.6, and it predicted the changes between one laboratory's films no better than assuming none. In–Zn and In–Ga–Zn oxides read 0.45 to 0.75, and no oxide of Hf or Zr could be checked. Other temperatures are nearly unchecked, and the cold values can be much lower still, as Si₃N₄'s was at 100 K.", "numerical_tests": "In tests on three to fourteen oxide cells each, other k-points, a higher cutoff or HSE06 moved the value at 300 K by under 2%. Twice the atoms moved Al₂O₃'s by 2%, and SiO₂'s by −1 ± 8%. VASP's force constants, with our own sum, agreed within 3% in two cells.", "at_300_k_w_per_m_k": 0.624, "its_standard_error_over_the_cells": 0.007, "by_cell_at_300_k_w_per_m_k": {"1": 0.63, "2": 0.655, "3": 0.621, "4": 0.619, "5": 0.611, "6": 0.605}, "thermal_diffusivity_at_300_k_mm2_per_s": 0.287, "by_temperature_w_per_m_k": {"100 K": 0.315, "150 K": 0.431, "200 K": 0.516, "250 K": 0.578, "300 K": 0.624, "400 K": 0.682, "500 K": 0.716, "600 K": 0.736}}, "minimum_thermal_conductivity": {"method": "Cahill and Pohl's formula, for comparison, with the speeds of sound from Voigt's averages of VASP's r²SCAN+rVV10 elastic constants. For those a learned potential proposed how the ions follow a strain.", "known_error": "For about 75 oxides and nitrides, the value at 300 K was a median 1.0 times the measured one, and 0.7 to 1.6 for eight in ten. Such cells' Young's moduli average about a fifth under the measured ones, so the speeds are probably a tenth low.", "longitudinal_and_transverse_speeds_km_per_s": [3.72, 1.97], "at_300_k_w_per_m_k": 0.68, "at_high_temperature_w_per_m_k": 0.72}, "thermodynamics": {"method": "Our harmonic sums over the same r²SCAN+rVV10 modes of our DFT code, at constant volume.", "known_error": "They weren't checked against measurements. They leave out anharmonicity, expansion, the glass transition and the configurational entropy.", "heat_capacity_j_per_g_k": {"100 K": 0.146, "150 K": 0.208, "200 K": 0.255, "250 K": 0.291, "300 K": 0.318, "400 K": 0.353, "500 K": 0.373, "600 K": 0.386}, "vibrational_entropy_at_300_k_j_per_k_and_mole_of_atoms": 22.2, "zero_point_energy_mev_per_atom": 67.2}, "vibrations": {"method": "Our sums over the same harmonic r²SCAN+rVV10 modes and Allen–Feldman diffusivities of our DFT code, with the cells pooled. A participation ratio is 1 where all atoms share a mode's energy equally.", "known_error": "They weren't checked against measurements. In four cells of various glasses, VASP's wavenumbers agreed within about 5 cm⁻¹ (root mean square). So small a cell describes the lowest band poorly, and overstates a localised mode's participation ratio.", "columns": ["per cent of the modes", "their mean diffusivity in mm²/s", "per cent of the conductivity at 300 K", "their mean participation ratio at Γ", "per cent of the infrared intensity at Γ, by the Born charges of every cell"], "by_wavenumber_per_cm": {"0 to 50": [4.8, 0.437, 9.6, 0.13, 0.2], "50 to 100": [10.2, 0.323, 15.0, 0.19, 1.3], "100 to 150": [8.2, 0.294, 10.8, 0.32, 2.0], "150 to 200": [8.3, 0.28, 10.0, 0.39, 3.3], "200 to 250": [8.1, 0.284, 9.6, 0.4, 5.3], "250 to 300": [7.8, 0.305, 9.5, 0.38, 7.5], "300 to 350": [7.3, 0.296, 8.2, 0.37, 7.0], "350 to 400": [6.6, 0.273, 6.4, 0.34, 7.4], "400 to 450": [5.7, 0.226, 4.3, 0.28, 6.1], "450 to 500": [5.5, 0.207, 3.5, 0.27, 9.0], "500 to 550": [4.4, 0.223, 2.7, 0.21, 8.2], "550 to 600": [3.9, 0.256, 2.5, 0.21, 12.7], "600 to 650": [4.5, 0.239, 2.5, 0.22, 9.5], "650 to 700": [3.9, 0.244, 1.9, 0.21, 8.8], "700 to 750": [1.9, 0.295, 1.0, 0.19, 4.5], "750 to 800": [2.2, 0.298, 1.1, 0.23, 3.0], "800 to 850": [2.4, 0.26, 0.9, 0.19, 1.5], "850 to 900": [2.2, 0.172, 0.5, 0.14, 1.6], "900 to 950": [1.6, 0.103, 0.2, 0.08, 1.0], "950 to 1000": [0.5, 0.035, 0.0, 0.05, 0.2]}}, "dielectric_response": {"method": "Perturbation theory in r²SCAN+rVV10 by our DFT code, on a shifted 2×2×2 mesh, with the ions' part from the harmonic modes at Γ. One soft mode can dominate that part in a cell, so these are medians over every cell.", "known_error": "These weren't themselves checked against measurements. In 356 oxide cells both constants were a median 2% above those of a method in VASP, whose static constant erred by about 25% against measured oxides. That one was 1.6 to 1.8 times too high for five of nine films with much La or Zr, and only 0.4 to 0.6 of the four highest measured constants, those of Nb₂O₅, SrTa₂O₆, LaLuO₃ and a bismuth borate.", "electronic_dielectric_constant": 4.61, "static_dielectric_constant": 23.4, "mean_born_charges_e": {"O": -2.55, "Pb": 3.3, "Ta": 6.13, "Ti": 4.88}}, "run_times": ["r²SCAN+rVV10 relaxation, perturbation theory with a field and Allen–Feldman sums in our DFT code, 6 runs (98 to 103 atoms): 611 to 708 s each on 16 vCPUs (AMD EPYC)."]}